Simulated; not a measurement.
{"formula": "FeCr2Se4", "space_group": "C2/m", "property": "band gap and magnetic moments under pressure", "method": {"name": "r²SCAN, from cells of slightly less and more volume with the shape and atoms relaxed, at 0 K", "program": "dft", "known_error": "In our tests of r²SCAN on nine mostly stiff crystals without moments, the gap's dE/d ln V was on average 1.0 eV from the measured one and its dE/dP 7 meV per GPa, though a soft crystal's error per GPa can be many times that, and those tests say nothing of a magnet's slopes."}, "notes": ["The remaining notes are on the crystal's structure and ground state.", "r²SCAN's large moments can open a gap in a chalcogenide or pnictide of Fe, Co or Ni that is really a metal, as FeSe is, though a real gap may also be over twice as wide.", "r²SCAN can choose the wrong magnetic order, or give one to a crystal that really has none."], "caution": "Some of these results are doubtful; see the notes after them.", "values": {"gap_slope_with_pressure_meV_per_GPa": -33.2, "gap_slope_with_log_volume_eV": 2.13, "least_direct_gap_slope_with_log_volume_eV": 0.53, "log_moment_slope_with_log_volume": 0.33, "hydrostatic_bulk_modulus_GPa": 64.3}, "structure": {"cell": {"a": 13.468, "b": 3.65, "c": 6.29, "beta": 118.41}, "sites": [["Fe", "2a", 0, 0, 0], ["Cr", "4i", 0.2563, 0, 0.2374], ["Se", "4i", 0.1228, 0, 0.7909], ["Se", "4i", 0.3643, 0, 0.7028]], "relaxed_in": "r²SCAN", "starting_structure": "a calculated one from the Materials Project"}, "ground_state": {"method": "r²SCAN", "program": "dft", "energy_above_hull_meV_per_atom": 23, "band_gap_eV": 0.44, "magnetic_order": "antiferromagnetic"}, "notes_on_the_results": {"notes": ["With 2% less and more volume (steps of 0.02 in ln V), and the shape and atoms relaxed, in the same magnetic order, the pressure changes by +1.34 and −1.23 GPa, which is a bulk modulus of 64.3 GPa. Each 1% of volume changes a by 0.32%, b by 0.29% and c by 0.31%, and the angles too.", "The r²SCAN gap changes by −45 meV when squeezed and by +40 meV when stretched, so dE/d ln V is 2.13 eV and dE/dP is −33.2 meV per GPa.", "The least direct gap changes by −10 meV when squeezed and by +11 meV when stretched, so its dE/d ln V is 0.53 eV and its dE/dP is −8.2 meV per GPa.", "The integral of the spin density's size, which is 1.51 μB per atom, changes by −0.67% when squeezed and by +0.63% when stretched, so d ln m/d ln V is 0.33.", "A slope of under 1 eV in the volume is within the method's error, so even its sign is unsure.", "The remaining notes are on the crystal's structure and ground state.", "Against the structure on which the magnetic orders were first compared, the lowest one's relaxation strains the crystal by up to 2.0% and shifts atoms by up to 0.06 Å."]}, "run_times": {"this_property": ["r²SCAN relaxation in a fixed cell, 7 runs (14 atoms, 180 k-points, spin-polarised): from 20 s (2 steps) to 37 s (4 steps) on 16 vCPUs (AMD EPYC), summing to 3.4 min.", "r²SCAN single point with band energies, 3 runs (14 atoms, 180 k-points, spin-polarised): from 19 s (bands at 50 k-points) to 24 s (bands at 49 k-points) on 16 vCPUs (AMD EPYC), summing to 64 s.", "Together these used 72 vCPU-minutes."]}}